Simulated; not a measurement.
{"formula": "ScTiTaO6", "space_group": "P4_2nm", "property": "Seebeck coefficient against doping and temperature", "of": {"carriers": "electrons"}, "method": {"name": "Boltzmann equation at a constant relaxation time, on r²SCAN's bands with spin–orbit coupling", "program": "The DFT code and BoltzTraP2 26.3.1", "known_error": "In our only tests with gaps over 1 eV in r²SCAN, on three oxides and TiCoSb, whose gaps reach 2.2 eV, it fell short of all 14 measured coefficients, typically by a third. Our checks add no k-points between the lines that a note describes, so a value can occasionally be off by several times what they show, above all where many bands cross near an edge, as in a supercell."}, "notes": ["Each mass is that of one parabolic band with as many electrons and the same conductivity or Seebeck coefficient.", "The values without an axis are for grains of all orientations side by side.", "While one sign of carrier conducts, the coefficient depends on how the relaxation time changes with energy, and not on its length. The second set of values has scattering in proportion to the density of states, which in doped crystals missed measurements by more, nearly always falling short, and sometimes had the wrong sign.", "Doping only moves the Fermi level in the static crystal's bands, which is crude at 10²¹ per cm³. Phonon drag and polarons are left out, and whether the crystal can be so doped or so heated isn't calculated.", "The remaining notes are on the crystal's structure and ground state.", "The gap in r²SCAN is typically 20 to 30% too narrow, by our tests."], "caution": "Some of these results are doubtful; see the notes after them.", "values": {"net_doping_per_cm3": [1e+18, 1e+19, 1e+20, 1e+21], "seebeck_coefficient_microvolt_per_K": {"300 K": [-692, -493, -297, -114], "600 K": [-764, -566, -368, -175], "900 K": [-804, -605, -407, -211]}, "seebeck_coefficient_with_scattering_by_density_of_states_microvolt_per_K": {"300 K": [-654, -456, -261, -90], "600 K": [-727, -529, -331, -138], "900 K": [-765, -567, -369, -171]}, "seebeck_coefficient_by_axis_microvolt_per_K": {"a": {"300 K": [-691, -493, -296, -117], "600 K": [-776, -577, -380, -190], "900 K": [-821, -623, -425, -230]}, "c": {"300 K": [-692, -494, -297, -112], "600 K": [-755, -557, -359, -162], "900 K": [-788, -590, -392, -193]}}, "conductivity_over_relaxation_time_1e18_per_ohm_m_s": {"300 K": [0.012, 0.12, 1.2, 11], "600 K": [0.01, 0.099, 0.99, 9.2], "900 K": [0.0078, 0.078, 0.78, 7.2]}, "conductivity_over_relaxation_time_by_axis_1e18_per_ohm_m_s": {"a": {"300 K": [0.0076, 0.076, 0.75, 6.8], "600 K": [0.0066, 0.066, 0.65, 6.2], "900 K": [0.0056, 0.055, 0.55, 5.3]}, "c": {"300 K": [0.021, 0.21, 2.0, 19], "600 K": [0.017, 0.17, 1.7, 15], "900 K": [0.012, 0.12, 1.2, 11]}}, "fermi_level_above_the_conduction_band_bottom_eV": {"300 K": [-0.15, -0.09, -0.03, 0.06], "600 K": [-0.35, -0.23, -0.11, 0.03], "900 K": [-0.58, -0.4, -0.22, -0.03]}, "conductivity_mass_in_electron_masses": {"300 K": [2.4, 2.4, 2.4, 2.6], "600 K": [2.8, 2.8, 2.9, 3.1], "900 K": [3.6, 3.6, 3.6, 3.9]}, "seebeck_mass_in_electron_masses": {"300 K": [4.6, 4.6, 4.6, 4.2], "600 K": [4.1, 4.1, 4.0, 3.8], "900 K": [3.7, 3.7, 3.7, 3.5]}, "highest_power_factor_over_relaxation_time_1e10_W_per_m_K2_s": {"300 K": 16, "600 K": 28, "900 K": 32}, "doping_at_that_power_factor_per_cm3": {"300 K": 5e+20, "600 K": 1e+21, "900 K": 1e+21}, "seebeck_coefficient_at_that_power_factor_microvolt_per_K": {"300 K": -162, "600 K": -175, "900 K": -211}, "gap_of_these_bands_eV": 2.74}, "structure": {"cell": {"a": 4.706, "c": 9.213}, "sites": [["Sc", "2a", 0, 0, 0], ["Ti", "2a", 0, 0, 0.3316], ["Ta", "2a", 0, 0, 0.666], ["O", "4c", 0.1869, 0.1869, 0.4964], ["O", "4c", 0.1999, 0.1999, 0.175], ["O", "4c", 0.2024, 0.2024, 0.8216]], "relaxed_in": "r²SCAN", "starting_structure": "a calculated one from the Alexandria database"}, "ground_state": {"method": "r²SCAN", "program": "dft", "energy_above_hull_meV_per_atom": 28, "magnetic_order": "none"}, "notes_on_the_results": {"notes": ["The bands have a gap of 2.74 eV, against a gap of 2.76 eV without spin–orbit coupling.", "Within 0.3 eV of their bottom, the conduction bands have minima at a point near k = (0.24, 0.06, 0) (one valley, in one spin–orbit branch), at a point near k = (0.19, 0.14, 0) (one valley, in one spin–orbit branch, 0.03 eV higher), at R (2 valleys, in one spin–orbit branch, 0.14 eV higher), at R (2 valleys, 0.18 eV higher) and further off at other points. Here k is in the reciprocal axes of the conventional cell. Valleys with a barrier of under 15 meV between them count as one. Where the coupling parts the spins, a valley that is named for a point may lie beside it. Where two bands cross, the interpolation can make the crossing look like a valley.", "The sums count the calculated bands' states within 1.2 eV of the band edges, with BoltzTraP2's limit on the Fermi function's argument (fd._FD_XMAX) set to 60. For the second set, our script finds the mean squared velocity at each energy in bins of 0.005 meV, on up to eight randomly shifted k-meshes.", "BoltzTraP2 interpolated the bands from 305 k-points that symmetry leaves distinct, and misses further points near the edges by about 1 meV. The crystal's lattice planes lie up to 9.2 Å apart, so each k-point near a band edge was put on a line of 12 across the zone, at right angles to those planes. As a check, the sums were repeated with lines of half as many, and with a Fourier series that is smoother from one line to the next, each time with other random shifts. That changes the given tables of Seebeck coefficients and conductivities by 1% or less, with a coefficient's size taken as at least 86 μV/K and at most 500.", "The highest power factor is sought among the dopings of 10¹⁷ to 10²¹ per cm³ that give the coefficient the carriers' own sign, and leave the Fermi level within 0.5 eV of the gap. At 600 and 900 K it is still rising at one of those limits."]}, "run_times": {"this_property": ["r²SCAN+SOC single point with band energies, 3 runs (18 atoms, 75 k-points): from 7 s (bands at 8 k-points) to 30 s (bands at 111 k-points) on 16 vCPUs (AMD EPYC), summing to 52 s.", "r²SCAN+SOC single point with band energies (18 atoms, 75 k-points, bands at 194 k-points): 3.9 min on 16 vCPUs (Intel Xeon).", "BoltzTraP2, band interpolation and Boltzmann transport, 3 runs (18 atoms, 30 bands): from 37 s (305 irreducible k-points) to 39 s (173 irreducible k-points) on 4 vCPUs (AMD EPYC), summing to 1.9 min.", "BoltzTraP2, band interpolation and search for valleys (18 atoms, 30 bands, 117 irreducible k-points): 3 s on 4 vCPUs (AMD EPYC).", "Together these used 85 vCPU-minutes."]}}